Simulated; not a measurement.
{"formula": "Y2RuZn4", "space_group": "P4/nmm", "property": "surface energy and work function", "of": {"face": "(1 0 0)", "termination": "2 Zn, with Y2Ru at 1.29 Å beneath it as cut"}, "method": {"name": "r²SCAN on a slab", "program": "dft", "known_error": "In our r²SCAN tests, work functions were 0.2 eV too low on average and up to 0.7 (37 faces of 16 crystals), and five elements' mean surface energies within 21% of measurement; compounds' are untested."}, "notes": ["The surface stress is rough: in our test on one face of a metal, it went from 0.8 to 1.9 N/m with the mesh and the thickness.", "The cut breaks 21.9 Y–Zn (2.96 to 3.08 Å), 11.0 Ru–Zn (2.74 Å), 5.5 Y–Y (3.66 Å) and 5.5 Zn–Zn (2.50 Å) bonds per nm², for the two new faces together.", "The slab is bare and stoichiometric. A learned potential (PET-OMat) chose its cut and starting positions, from which r²SCAN relaxed it. A reconstruction may have been missed, and no other thickness was tried."], "values": {"surface_energy_J_per_m2": 1.42, "work_function_eV": 3.95, "tensile_surface_stress_averaged_over_directions_N_per_m": 1.2, "outer_atoms_move_out_from_slab_middle_A": {"Zn": 0.02}}, "structure": {"origin_choice": 2, "cell": {"a": 6.907, "c": 5.285}, "sites": [["Y", "2a", 0.75, 0.25, 0], ["Y", "2c", 0.25, 0.25, 0.2298], ["Ru", "2b", 0.75, 0.25, 0.5], ["Zn", "8j", 0.0636, 0.0636, 0.7051]], "relaxed_in": "r²SCAN", "starting_structure": "a calculated one, made by putting other elements into a structure from the Materials Project or the Crystallography Open Database and relaxing it with the learned potential PET-OMat", "slab": {"atoms": 28, "thickness_A": 13.8, "surface_cell": {"a": 5.28, "b": 6.91, "gamma": 90.0}}}, "ground_state": {"method": "r²SCAN", "program": "dft", "energy_above_hull_meV_per_atom": 0, "magnetic_order": "none"}, "run_times": {"this_property": ["The learned potential PET-OMat, first guess at the structure, which DFT may not use (14 atoms): 12 s on 4 vCPUs (AMD EPYC).", "The learned potential PET-OMat, screening and relaxations of candidate slabs, 3 runs (at most 112 atoms): from 56 s (1 face) to 4.8 min (14 faces) on 16 vCPUs, summing to 7.1 min.", "r²SCAN relaxation in a fixed cell, 5 runs (cell with vacuum): from 30 s (28 atoms, 42 k-points, 6 steps) to 3.0 min (42 atoms, 28 k-points, 6 steps) on 16 vCPUs, summing to 6.6 min.", "r²SCAN single point, 9 runs: from 16 s (14 atoms, 832 k-points) to 3.3 min (42 atoms, 66 k-points, cell with vacuum) on 16 vCPUs, summing to 9.8 min.", "Together these used 6.3 vCPU-hours.", "These runs were for 5 cuts of its faces together."]}}